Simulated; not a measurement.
{"formula": "Yb6IrO12", "space_group": "R-3", "property": "orbital make-up of the electronic states", "method": {"name": "r²SCAN, with Löwdin's projections of the states", "program": "our DFT code", "known_error": "In our tests on 61 crystals, our DFT code and VASP agreed within 0.05 eV on a centre and 1 point on a share nine times in ten, but another choice of orbitals often changes a share by 10 to 60% of itself, and typically moves a centre by 0.1 eV, or by 0.3 for an early metal's d and 0.7 for a metal's p."}, "notes": ["Our DFT code projects the states on free atoms' orbitals, made orthogonal by Löwdin's method, and our own script averages over energy, so counts and shares are approximate.", "A shell's centre is the mean energy of the middle 80% of its filled states, over all its element's atoms, and its marks are the means around their 10% and 90% points. Its count includes its share of the bonds, so a formally empty shell has one too.", "What a shell has below the lowest energy that is counted, as in the 2s bands of N, O and F, is left out, so its count can be short.", "Energies are from the valence-band top, and states are counted down to −12 eV. A shell may have gaps between its marks, so its centre is a mean and needn't be a level. Weight in a distant band can pull a mark far out, and the centre too.", "The shares of the highest filled and the lowest empty state are means over any states that are degenerate with them. Those within 0.3 eV can differ, since a flatter band nearby can outweigh that state.", "The rest of the states lies in shells that aren't named, such as most elements' outer s, or in no orbital, as between the atoms. Most metals' empty p shells aren't projected on, so their neighbours' counts and shares take in part of that weight.", "The d shell of Yb is wide enough to take in part of the neighbours' states, so its weight in the filled states can be too high.", "The remaining notes are on the crystal's structure and ground state.", "r²SCAN binds trivalent Yb too weakly, by about 0.6 eV for each Yb atom beyond its usual error, and divalent YbCl₂ by 0.4, in our tests against measurement. It also puts Yb's filled 4f levels too high, which narrows the gap of a compound of divalent Yb or closes it.", "The ground state's two gaps alone don't show whether spin–orbit coupling has inverted the bands.", "Beside the open 4f shell of trivalent Ce, Eu or Yb, the gap in r²SCAN usually opens at the 4f levels, and was 4 to 8 times too narrow in our tests on five oxides.", "With spin–orbit coupling a gap in r²SCAN is usually too narrow, unless the bands are inverted, so it needn't be nearer the real one than the gap without.", "The magnetic orders were compared without spin–orbit coupling, which is strong on Ir, and can change which is lowest.", "r²SCAN can choose the wrong magnetic order, or give one to a crystal that really has none."], "structure": {"cell": {"a": 9.592, "c": 9.156}, "sites": [["Yb", "18f", 0.0433, 0.2553, 0.6464], ["Ir", "3a", 0, 0, 0], ["O", "18f", 0.0322, 0.2231, 0.4], ["O", "18f", 0.0417, 0.1898, 0.8887]], "relaxed_in": "r²SCAN", "starting_structure": "a guess, made by putting other elements into another crystal's structure, and relaxing or resizing it with learned potentials"}, "values": {"filled_shells": {"Yb 5d": {"electrons_per_atom": 1.1, "centre_eV": -3.31, "lower_mark_eV": -5.2, "upper_mark_eV": -1.5}, "Yb 4f": {"electrons_per_atom": 13.1, "centre_eV": -1.51, "lower_mark_eV": -2.7, "upper_mark_eV": -0.5}, "Ir 5d": {"electrons_per_atom": 6.1, "centre_eV": -5.1, "lower_mark_eV": -6.7, "upper_mark_eV": -0.7}, "O 2p": {"electrons_per_atom": 4.9, "centre_eV": -2.82, "lower_mark_eV": -5.2, "upper_mark_eV": -1.0}}, "shares_within_0.3_eV_of_the_valence_band_top_percent": {"Yb 4f": 71, "O 2p": 25, "Yb 5d": 1, "Ir 5d": 1, "the rest": 1}, "shares_within_0.3_eV_of_the_conduction_band_bottom_percent": {"Yb 4f": 55, "Ir 5d": 21, "O 2p": 20, "Yb 5d": 2, "the rest": 2}, "shares_of_the_highest_filled_state_percent": {"Yb 4f": 56, "O 2p": 42, "Yb 5d": 1, "the rest": 1}, "shares_of_the_lowest_empty_state_percent": {"Ir 5d": 52, "O 2p": 34, "Yb 4f": 5, "Yb 5d": 4, "the rest": 5}, "other_spins_edge_below_the_valence_band_top_eV": 0.37, "other_spins_edge_above_the_conduction_band_bottom_eV": 3.15, "top_and_bottom_have_opposite_spins": false}, "ground_state": {"method": "r²SCAN", "program": "our DFT code", "energy_above_hull_meV_per_atom": 0, "magnetic_order": "ferromagnetic"}, "notes_on_the_results": {"notes": ["These states are calculated without spin–orbit coupling, which would split Ir 5d and Yb 4f, and could mix or swap the make-up of the band edges."]}, "run_times": {"this_property": ["Our DFT code, r²SCAN single point with density of states (19 atoms, 5×5×5 k-mesh, 9×9×9 k-mesh for the density of states, spin-polarised): 1.7 min on 16 vCPUs (Intel Xeon)."]}}